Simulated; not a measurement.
{"formula": "MgIn2Se4", "space_group": "P-1", "property": "spin–orbit splittings at the band edges", "method": {"name": "r²SCAN with spin–orbit coupling", "program": "dft", "known_error": "In our tests on 11 semiconductors with no atom heavier than tellurium, r²SCAN's split-off energies were typically 5% under the measured ones (in Carrier and Wei, arXiv:cond-mat/0403409), while its gaps are usually too narrow, and its spin splittings have had only one test against measurement (Sakano et al., arXiv:1205.3005)."}, "notes": ["The bands, and so the gap, were made self-consistent with spin–orbit coupling, with no atom moved.", "The crystal has an inversion, which with time reversal keeps every level twofold, so no band's spins are split.", "Coordinates of k are in the reciprocal axes of the conventional cell.", "The remaining notes are on the crystal's structure and ground state.", "The gap in r²SCAN+rVV10 is typically 20 to 30% too narrow, by our tests."], "structure": {"cell": {"a": 7.057, "b": 8.151, "c": 13.489, "alpha": 81.2, "beta": 84.95, "gamma": 89.98}, "sites": [["Mg", "2i", 0.1322, 0.1986, 0.2014], ["Mg", "2i", 0.2491, 0.374, 0.499], ["In", "2i", 0.1393, 0.6992, 0.2029], ["In", "2i", 0.2393, 0.8762, 0.5002], ["In", "2i", 0.3706, 0.0465, 0.7993], ["In", "2i", 0.3702, 0.5559, 0.7954], ["Se", "2i", 0.0991, 0.6473, 0.395], ["Se", "2i", 0.1057, 0.1551, 0.3922], ["Se", "2i", 0.1842, 0.779, 0.8811], ["Se", "2i", 0.1861, 0.2811, 0.8799], ["Se", "2i", 0.3109, 0.9724, 0.1181], ["Se", "2i", 0.3127, 0.4677, 0.1198], ["Se", "2i", 0.3987, 0.598, 0.603], ["Se", "2i", 0.401, 0.1011, 0.6057]], "relaxed_in": "r²SCAN+rVV10", "starting_structure": "a calculated one from the Alexandria database"}, "values": {"r²SCAN_gap_without_the_coupling_eV": 1.46, "r²SCAN_gap_with_the_coupling_eV": 1.43, "valence_top_at": "near k = (−0.17, 0.33, 0.25)", "conduction_bottom_at": "Γ", "valence_spin_splitting_meV": 0, "valence_spin_splitting_coefficient_α_eV_Å": 0, "conduction_spin_splitting_meV": 0, "conduction_spin_splitting_coefficient_α_eV_Å": 0}, "ground_state": {"method": "r²SCAN+rVV10", "program": "dft", "energy_above_hull_meV_per_atom": 0, "magnetic_order": "none"}, "notes_on_the_results": {"notes": ["Without the coupling, neither edge is a threefold level that lies clear of the other bands, so no split-off energy is given."]}, "run_times": {"this_property": ["r²SCAN single point, 2 runs (28 atoms): 15 s (18 k-points) and 25 s (60 k-points) on 16 vCPUs.", "r²SCAN single point with band energies, 3 runs (28 atoms, 18 k-points): from 22 s (bands at 30 k-points) to 89 s (bands at 65 k-points) on 16 vCPUs, summing to 2.4 min.", "r²SCAN+SOC single point with band energies (28 atoms, 18 k-points, with a search for the band edges over many further k-points): 2.0 min on 16 vCPUs (Intel Xeon).", "Together these used 82 vCPU-minutes."]}}